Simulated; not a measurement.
{"formula": "Mg2VO3(PO4)", "space_group": "Cm", "property": "vacancy", "of": {"defect": "Mg vacancy", "charge": 0}, "method": {"name": "r²SCAN supercell, relaxed in a fixed cell", "program": "dft", "known_error": "In 25 pure metals the vacancy's energy was 0.3 eV from the measured one on average and up to 1.1 eV off, and five vacancies other than O's in compounds with a gap were 0.2 to 1.1 eV too low; no alloy or metallic compound was checked, and of magnetic compounds only two oxides, whose O vacancies were 0.3 and 0.9 eV too high."}, "notes": ["It is in a supercell of 88 atoms that repeats every 10.2 Å.", "In the compound the chemical potential of Mg is at most its element's, and wherever it is lower, the vacancy costs less by as much.", "Only the neutral defect was calculated, though in a crystal with a gap a charged one may cost less.", "The remaining notes are on the crystal's structure and ground state.", "In our tests on thirteen oxides of pentavalent V, the gap in r²SCAN was from 13% narrower than the measured one to 30% wider, and more often wider."], "caution": "Some of these results are doubtful; see the notes after them.", "structure": {"cell": {"a": 6.391, "b": 8.445, "c": 4.736, "beta": 103.15}, "sites": [["Mg", "4b", 0, 0.1893, 0], ["V", "2a", 0.2606, 0, 0.5975], ["P", "2a", 0.7276, 0, 0.4051], ["O", "2a", 0.1166, 0, 0.2489], ["O", "2a", 0.5243, 0, 0.5332], ["O", "2a", 0.9124, 0, 0.6813], ["O", "4b", 0.227, 0.3504, 0.2229], ["O", "4b", 0.2613, 0.169, 0.7904]], "relaxed_in": "r²SCAN", "starting_structure": "a calculated one from the Open Quantum Materials Database"}, "values": {"formation_energy_with_its_atom_put_in_its_element_eV": 10.14, "the_same_with_no_atom_moved_eV": 11.17, "element_as": "hcp Mg (space group P6_3/mmc)", "change_of_net_moment_muB": 2.0}, "ground_state": {"method": "r²SCAN", "program": "dft", "energy_above_hull_meV_per_atom": 8, "magnetic_order": "none"}, "notes_on_the_results": {"notes": ["Those differ slightly, which adds to the error of any difference between the runs, and can by itself fail a check.", "Relaxing moves the nearest atoms: 6 O by between 0.01 Å inwards and 0.46 Å outwards. The distances that shorten by 0.4 Å or more, to under 3.6 Å, are 1 Mg–O from 3.62 to 3.17 Å and 1 O–O from 3.64 to 3.22 Å.", "The crystal's gap in r²SCAN is 3.39 eV, and the vacancy leaves 1.0 empty states in it, about 0.4 eV above the valence band, and 1.0 empty states in it, about 1.0 eV above the valence band. Further empty levels lie down to about 0.3 eV under the conduction band, and its filled levels lie up to about 0.2 eV above the valence band.", "Many real oxides, nitrides and halides trap a hole on one or two anions beside a cation's vacancy, and a functional without exact exchange tends to spread it. So such a vacancy's empty levels may lie much deeper in the gap, and nothing here shows that it is a shallow acceptor.", "A learned potential (PET-OMat) gave DFT its first guess, and found no other low minimum by pushing the atoms around this vacancy. From the undistorted crystal, DFT reached the same energy. Four further starting structures for DFT had a new bond between two of the vacancy's anions. Those gave no clearly lower form. Also relaxed: the same site from a starting structure with bonded anions, 0.21 eV higher (its largest move is O's 1.33 Å and its shortest new contact is O–O at 1.46 Å)."]}, "run_times": {"this_property": ["The learned potential PET-OMat, relaxations of a supercell with a vacancy (87 atoms, 1 defect position): 3.0 min on 16 vCPUs (Intel Xeon).", "r²SCAN relaxation in a fixed cell, 12 runs (9 k-points): from 43 s (88 atoms, 7 steps) to 4.7 min (87 atoms, spin-polarised, 22 steps) on 16 vCPUs (AMD EPYC), summing to 30 min.", "r²SCAN single point, 15 runs (87 atoms, spin-polarised): from 39 s (9 k-points) to 2.3 min (3×3×3 k-mesh) on 16 vCPUs (AMD EPYC), summing to 16 min.", "r²SCAN single point, 2 runs (11 atoms): 6 s (72 k-points) and 10 s (216 k-points) on 4 vCPUs (AMD EPYC).", "r²SCAN single point, 5 runs (87 atoms, 9 k-points, spin-polarised): 2.1 to 2.5 min each on 16 vCPUs (AMD EPYC), summing to 11 min.", "Together these used 16 vCPU-hours.", "Its runs, timed or not, include those on the perfect crystal, but not any shared ones behind its element's energy."]}}